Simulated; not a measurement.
{"formula": "NbVAl", "space_group": "Pnma", "property": "relaxed structure and formation energy", "method": {"name": "r²SCAN", "program": "dft", "known_error": "On magnetic metals in our tests, it missed measured formation enthalpies by 0.08 eV per atom and volumes by 2% on average. Its competing phases and elements may have used any of our builds. Put on one zero, their energies agreed within 0.13 meV per atom in nine of ten, but about one magnetic run in fifty ended in another state."}, "notes": ["A learned potential took the relaxation's first steps, and DFT finished it. No distortion of lower symmetry was looked for, except any that an order of spins or orbitals brings, so the crystal may be unstable against one.", "The hull is built from a list of measured and predicted phases of these elements, in the same method. Most of those were relaxed by a learned potential and then loosely by DFT, which in a few left the potential's cell as it was.", "In our tests the cohesive energies of 22 transition metals missed by 0.4 eV per atom on average, and a compound carries its elements' errors in proportion.", "The states at the Fermi level are averaged over about 0.1 eV.", "The formation energy is relative to bcc Nb, bcc V and fcc Al.", "Our list of phases has no other structure of this formula, so none was compared.", "A non-collinear magnetic order, of which none was calculated, may be lower.", "r²SCAN can give a metal moments that are too large, or that the real one lacks, and can choose the wrong order."], "values": {"formation_energy_eV_per_atom": -0.211, "energy_above_hull_meV_per_atom": 146, "cohesive_energy_eV_per_atom": 5.11, "band_gap_eV": 0.0, "states_at_fermi_level_per_eV_per_atom": 0.82, "unenhanced_sommerfeld_coefficient_mJ_per_K2_per_mol_of_atoms": 1.94, "density_g_per_cm3": 5.93, "volume_Å3_per_atom": 15.94, "magnetic_order": "antiferromagnetic", "kind_of_order_is_decided_in_this_method": true, "net_moment_μB_per_formula_unit": 0.0, "dimensions_of_bonding": 3, "is_polar": false, "nearest_neighbours_Å": {"V–Al": 2.62, "Nb–Nb": 2.73}, "neighbours": {"Nb": "2 Nb at 2.73 Å, 6 V at 2.77 to 3.18 Å and 6 Al (1 at 2.88, 2 at 2.91 and 3 at 2.98 Å)", "V": "5 Al (3 at 2.62, 1 at 2.70 and 1 at 2.76 Å) and 6 Nb at 2.77 to 3.18 Å", "Al": "5 V (3 at 2.62, 1 at 2.70 and 1 at 2.76 Å) and 6 Nb (1 at 2.88, 2 at 2.91 and 3 at 2.98 Å)"}, "shortest_distances_of_other_pairs_Å": {"V–V": 3.45, "Al–Al": 3.45}, "lowest_mixture_of_other_formulas": [{"formula": "NbV2Al", "space_group": "Fm-3m", "share_of_atoms": 0.667, "formation_energy_eV_per_atom": -0.335, "structure_is_by_analogy": true}, {"formula": "Nb2Al", "space_group": "P4_2/mnm", "share_of_atoms": 0.2, "formation_energy_eV_per_atom": -0.349, "structure_is_from": "the Materials Project"}, {"formula": "NbAl3", "space_group": "I4/mmm", "share_of_atoms": 0.133, "formation_energy_eV_per_atom": -0.481, "structure_is_from": "the Materials Project"}], "energy_above_that_mixture_meV_per_atom": 146}, "structure": {"cell": {"a": 5.459, "b": 4.469, "c": 7.839}, "sites": [["Nb", "4c", 0.0096, 0.25, 0.2397], ["V", "4c", 0.2065, 0.25, 0.9134], ["Al", "4c", 0.2125, 0.25, 0.5794]], "relaxed_in": "r²SCAN", "before_relaxation": {"source": "a calculated one from the Open Quantum Materials Database", "space_group": "Pnma", "cell": {"a": 5.484, "b": 4.367, "c": 7.92}, "sites": [["Nb", "4c", 0.0237, 0.25, 0.239], ["V", "4c", 0.1915, 0.25, 0.9059], ["Al", "4c", 0.2015, 0.25, 0.5756]]}}, "notes_on_the_results": {"notes": ["Against the structure on which the magnetic orders were first compared, the lowest one's relaxation shifts atoms by up to 0.08 Å."]}, "run_times": {"relaxation_and_ground_state": ["The learned potential PET-OMat, first guess at the structure, which DFT may not use (12 atoms): 7 s on 4 vCPUs (Intel Xeon).", "r²SCAN single point, 7 runs (12 atoms): from 15 s (48 k-points, spin-polarised) to 44 s (180 k-points, spin-polarised, light settings) on 4 vCPUs (Intel Xeon), summing to 3.4 min.", "r²SCAN single point, 14 runs (spin-polarised): from 6 s (24 atoms, 96 k-points, light settings) to 2.5 min (48 atoms, 48 k-points, light settings) on 16 vCPUs, summing to 7.8 min.", "r²SCAN relaxation, 4 runs (spin-polarised): from 27 s (12 atoms, 210 k-points, 7 steps) to 68 s (24 atoms, 120 k-points, 7 steps) on 16 vCPUs (Intel Xeon), summing to 3.5 min.", "r²SCAN single point with band energies (12 atoms, 576 k-points, bands at 212 k-points, spin-polarised): 34 s on 16 vCPUs (Intel Xeon).", "Together these used 3.4 vCPU-hours."]}}